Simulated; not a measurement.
{"formula": "Sc6PoO12", "space_group": "R-3", "property": "relaxed structure and formation energy", "method": {"name": "r²SCAN", "program": "our DFT code", "known_error": "On oxides and halides in our tests, it missed measured formation enthalpies by 0.07 eV per atom and volumes by 1% on average."}, "notes": ["A learned potential took the relaxation's first steps, and DFT finished it. No distortion of lower symmetry was looked for, except any that an order of spins or orbitals brings, so the crystal may be unstable against one.", "The values with spin–orbit coupling rest on a further run, with no atom moved. All the others leave it out. In our tests on six compounds, our DFT code and VASP differed by 0.01 eV per atom on average in the coupling's effect on the formation energy.", "The hull is built from a list of measured and predicted phases of these elements, in the same method. Most of those were relaxed by a learned potential and then loosely by DFT, which in a few left the potential's cell as it was.", "In our tests the cohesive energies of 22 transition metals missed by 0.4 eV per atom on average, and a compound carries its elements' errors in proportion.", "Without spin–orbit coupling, which lowers free atoms of Tl, Pb, Bi and Po, the cohesive energy is too high.", "The density takes Po's mass number as 209.", "A label such as O1 counts that element's sites, in the structure's order.", "Our list of phases has no other structure of this formula, so none was compared.", "Nearly all the compounds of Po from which the hull is built are copies of like elements' compounds, so a missing competing phase is likelier than usual.", "Polonium has no stable isotope, so this crystal is radioactive."], "caution": "Some of these results are doubtful; see the notes after them.", "values": {"formation_energy_eV_per_atom": -3.205, "energy_above_hull_meV_per_atom": 14, "cohesive_energy_eV_per_atom": 6.39, "band_gap_eV": 2.37, "gap_is_direct": true, "least_direct_gap_eV": 2.37, "density_g_per_cm3": 5.0, "volume_Å3_per_atom": 11.73, "magnetic_order": "none", "formation_energy_with_spin_orbit_eV_per_atom": -3.166, "band_gap_with_spin_orbit_eV": 2.41, "least_direct_gap_with_spin_orbit_eV": 2.41, "dimensions_of_bonding": 3, "is_polar": false, "nearest_neighbours_Å": {"Po–O": 2.03, "Sc–O": 2.05}, "neighbours": {"Sc": "7 O (6 at 2.05 to 2.19 and 1 at 2.75 Å)", "Po": "6 O at 2.03 Å [PoO₆ octahedron, angles 85 to 95°]", "O1": "1 Po at 2.03 Å and 3 Sc (1 at 2.16, 1 at 2.19 and 1 at 2.75 Å)", "O2": "4 Sc at 2.05 to 2.16 Å"}, "shortest_distances_of_other_pairs_Å": {"Sc–Sc": 3.25, "Sc–Po": 3.54}, "lowest_mixture_of_other_formulas": [{"formula": "Sc2O3", "space_group": "Ia-3", "share_of_atoms": 0.789, "formation_energy_eV_per_atom": -3.857, "structure_is_from": "the Materials Project"}, {"formula": "PoO2", "space_group": "Pbca", "share_of_atoms": 0.158, "formation_energy_eV_per_atom": -1.09, "structure_is_by_analogy": true}, {"formula": "O2", "space_group": "C2/m", "share_of_atoms": 0.053, "formation_energy_eV_per_atom": -0.028, "structure_is_from": "the Materials Project"}], "energy_above_that_mixture_meV_per_atom": 14}, "structure": {"cell": {"a": 9.371, "c": 8.793}, "sites": [["Sc", "18f", 0.0301, 0.2456, 0.6379], ["Po", "3a", 0, 0, 0], ["O", "18f", 0.0238, 0.195, 0.8787], ["O", "18f", 0.0234, 0.2153, 0.3939]], "relaxed_in": "r²SCAN", "before_relaxation": {"source": "a guess, made by putting other elements into another crystal's structure, with its cell estimated from like compounds, by learned potentials and a fit to DFT's volumes", "space_group": "R-3", "cell": {"a": 9.359, "c": 8.822}, "sites": [["Sc", "18f", 0.0285, 0.2444, 0.6368], ["Po", "3a", 0, 0, 0], ["O", "18f", 0.0219, 0.1953, 0.8781], ["O", "18f", 0.0225, 0.2146, 0.3938]]}}, "notes_on_the_results": {"notes": ["Through its 7 O, Sc shares edges with 8 Sc and 1 Po, and corners with 2 Sc and 1 Po. Through its 6 O, Po shares edges with 6 Sc, and corners with 6 Sc.", "The formation energy is relative to hcp Sc (ferromagnetic in r²SCAN, unlike the real metal; the moments lower that metal by about 40 meV per Sc atom), simple cubic Po and O₂ molecules.", "The PoO₂ in the mixture lies 73 meV per atom below a measured form, which is in space group Fm-3m (COD 1534201).", "The relaxed crystal is itself among the listed phases, one built by analogy with a form of Y₆TeO₁₂.", "No moments survive from a start with parallel spins.", "The band gap is direct, at Γ.", "Spin–orbit coupling narrows the gap in r²SCAN little, if at all. In our tests on such compounds of Pb, Bi or Po, that gap was typically 20 to 30% narrower than HSE06's, which may itself be too wide."]}, "run_times": {"relaxation_and_ground_state": ["The learned potential PET-MAD, first guess at the structure, which DFT may not use (19 atoms): 11 s on 4 vCPUs (AMD EPYC).", "Our DFT code, r²SCAN single point, 3 runs (19 atoms): from 14 s (54 k-points) to 44 s (54 k-points, spin-polarised) on 4 vCPUs (Intel Xeon), summing to 82 s.", "Our DFT code, r²SCAN relaxation (19 atoms, 54 k-points, 8 steps): 23 s on 16 vCPUs (Intel Xeon).", "Our DFT code, r²SCAN single point with band energies (19 atoms, 54 k-points, bands at 70 k-points): 4 s on 16 vCPUs (AMD EPYC).", "Our DFT code, r²SCAN single point with band energies (19 atoms, 54 k-points, bands at 3 k-points): 16 s on 4 vCPUs (Intel Xeon).", "Our DFT code, r²SCAN+SOC single point with band energies (19 atoms, 54 k-points, bands at 9 k-points): 18 s on 16 vCPUs (AMD EPYC).", "Together these used 19 vCPU-minutes."]}}